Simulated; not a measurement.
{"material": "amorphous Si₀.₉Sn₀.₁O₂ on monolayer MoSe₂", "family": "amorphous insulators on monolayer channels", "design": {"channel": "MoSe2", "host": "Si", "guest": "Sn", "share": 0.1, "nitrogen": 0}, "what": "one cell of amorphous Si₀.₉Sn₀.₁O₂", "formula": "Sn4O78Si35", "method": "Quenched from the melt with the learned potential PET-MAD, which also gave the vibrations, and relaxed with its cell in r²SCAN (our DFT code). The gap with vibrations is from one snapshot, so its difference from the gap at rest is noisy. A gap is at Γ. It passes over one filled level for every 20 anions, and up to as many empty ones that are spread over fewer than ten atoms. The optical permittivity is from r²SCAN in VASP.", "check_against_measurements": {"summary": "This method failed its check, against 20 barriers for holes by photoemission on MoS₂ and WS₂ of one or more layers. A change of insulator was 1.31 eV off (root mean square), where 0.5 was allowed and predicting no change gives 1.28. The values were 1.0 eV off, and the worst, one each of TiO₂ and ZnO, 2.5 eV. Three changes of channel on silica were 0.95 eV off, against 0.57. Six conduction edges by internal photoemission were from 0.4 eV too low to 1.4 eV too high. These figures are from before hydrogen was tethered to the anions in the melt. The channel's gap, which the barrier for electrons subtracts, is unchecked, as are the density, the permittivity and the bonds.", "properties": {}}, "caveats": ["By our own rule, a cell is partly crystallised if its cations' strongest Bragg peak is over half a perfect crystal's. Glassy ones have 0.15 to 0.4 of it, and some lie between.", "The hybrid's gaps of these glasses can miss those of real films by about 2 eV either way. Silica's is 9.9 eV against a measured 8.9 (Afanas'ev and Stesmans, 2000)."], "quench_ps": 13.8, "partly_crystallised": false, "density_g_cm3": 2.694, "optical_permittivity_zz": 2.303, "gap_ev": {"r2scan": 5.071, "hse06": 6.271, "dielectric_dependent_pbe0": 9.014, "dielectric_dependent_pbe0_with_vibrations": 8.708}, "cations": {"Si": {"anions_around": 4.029, "median_bond_angstrom": 1.621}, "Sn": {"anions_around": 4.5, "median_bond_angstrom": 1.973}}, "largest_force_left_ev_angstrom": 0.05, "structure_from_learned_potential": {"lattice_angstrom": [[11.913, 0.0, 0.0], [0.0, 11.913, 0.0], [0.0, 0.0, 11.913]], "sites_fractional": [["O", 0.4499, 0.1857, 0.015], ["O", 0.1611, 0.364, 0.7641], ["O", 0.4636, 0.4157, 0.5401], ["O", 0.3024, 0.4342, 0.338], ["Si", 0.1817, 0.412, 0.4025], ["O", 0.9668, 0.3601, 0.6281], ["O", 0.1894, 0.0363, 0.8343], ["Si", 0.1042, 0.9305, 0.3016], ["Si", 0.8144, 0.4518, 0.2233], ["Si", 0.6327, 0.6138, 0.5671], ["O", 0.0285, 0.0465, 0.0088], ["Si", 0.033, 0.7453, 0.8138], ["Si", 0.2728, 0.7026, 0.1469], ["O", 0.6674, 0.9535, 0.2803], ["Si", 0.1554, 0.031, 0.528], ["O", 0.8307, 0.4861, 0.3557], ["Si", 0.7944, 0.8475, 0.856], ["Sn", 0.9253, 0.3481, 0.7929], ["Si", 0.1822, 0.3394, 0.8994], ["Si", 0.7657, 0.6933, 0.2054], ["O", 0.9948, 0.6334, 0.3024], ["O", 0.5581, 0.2091, 0.2], ["O", 0.7145, 0.3376, 0.7381], ["O", 0.7039, 0.505, 0.6048], ["Si", 0.1141, 0.6727, 0.3576], ["Si", 0.2114, 0.9232, 0.7605], ["O", 0.4584, 0.5996, 0.3132], ["O", 0.7972, 0.7992, 0.1308], ["O", 0.56, 0.3632, 0.3526], ["O", 0.413, 0.0333, 0.1737], ["O", 0.5119, 0.7576, 0.8365], ["Si", 0.405, 0.5289, 0.5841], ["O", 0.8126, 0.5722, 0.157], ["O", 0.383, 0.6355, 0.1205], ["O", 0.5387, 0.8015, 0.3825], ["O", 0.1671, 0.6508, 0.0771], ["Si", 0.6091, 0.6669, 0.8762], ["Si", 0.5075, 0.1147, 0.1152], ["O", 0.0839, 0.9715, 0.4292], ["O", 0.4362, 0.0807, 0.631], ["O", 0.7586, 0.8926, 0.7279], ["O", 0.4299, 0.2155, 0.4552], ["O", 0.2486, 0.6529, 0.2861], ["O", 0.6973, 0.7237, 0.6097], ["O", 0.3332, 0.5931, 0.4869], ["Si", 0.5037, 0.1037, 0.7465], ["O", 0.5107, 0.3911, 0.926], ["O", 0.6331, 0.1334, 0.7193], ["O", 0.0272, 0.1829, 0.1835], ["O", 0.8454, 0.4987, 0.7886], ["O", 0.2164, 0.9946, 0.2586], ["O", 0.2939, 0.8367, 0.1337], ["Sn", 0.4451, 0.5174, 0.0201], ["Si", 0.9722, 0.0674, 0.133], ["O", 0.3149, 0.4929, 0.6785], ["O", 0.1687, 0.948, 0.6346], ["O", 0.0802, 0.6333, 0.8772], ["O", 0.6302, 0.6813, 0.2184], ["O", 0.1082, 0.7182, 0.4891], ["O", 0.3029, 0.5613, 0.9256], ["O", 0.5714, 0.6188, 0.9942], ["Si", 0.4362, 0.2794, 0.9192], ["Si", 0.2938, 0.9745, 0.1501], ["O", 0.1191, 0.7978, 0.2942], ["Si", 0.6973, 0.2302, 0.6506], ["O", 0.0831, 0.139, 0.5671], ["O", 0.1044, 0.5439, 0.6396], ["O", 0.004, 0.9657, 0.2183], ["O", 0.1385, 0.8291, 0.8218], ["O", 0.7259, 0.7321, 0.8786], ["O", 0.1075, 0.3248, 0.3312], ["O", 0.1306, 0.5352, 0.405], ["O", 0.1962, 0.371, 0.5335], ["O", 0.6285, 0.5555, 0.7971], ["Si", 0.1725, 0.5752, 0.9606], ["Si", 0.5731, 0.3439, 0.2184], ["Si", 0.148, 0.0844, 0.9551], ["Si", 0.6757, 0.8571, 0.6249], ["O", 0.5991, 0.0333, 0.0636], ["O", 0.4989, 0.993, 0.8261], ["Si", 0.3382, 0.5651, 0.3542], ["Si", 0.6021, 0.9243, 0.3934], ["O", 0.6296, 0.6073, 0.4333], ["Si", 0.5658, 0.6773, 0.3362], ["O", 0.447, 0.2137, 0.8009], ["Si", 0.7226, 0.4785, 0.7369], ["O", 0.9212, 0.6097, 0.5146], ["O", 0.1254, 0.4435, 0.9679], ["O", 0.9164, 0.2315, 0.374], ["Si", 0.4722, 0.8696, 0.7709], ["Sn", 0.7308, 0.9521, 0.1149], ["O", 0.2428, 0.04, 0.0421], ["Si", 0.4128, 0.0875, 0.4971], ["O", 0.9253, 0.8081, 0.8643], ["O", 0.7674, 0.9399, 0.9475], ["O", 0.8168, 0.1777, 0.6157], ["O", 0.5428, 0.871, 0.6547], ["O", 0.4987, 0.0091, 0.4275], ["O", 0.7029, 0.3816, 0.1934], ["O", 0.2805, 0.0598, 0.4818], ["Si", 0.1901, 0.4409, 0.653], ["O", 0.9247, 0.3743, 0.199], ["O", 0.0018, 0.7237, 0.6838], ["O", 0.6876, 0.9201, 0.5041], ["Si", 0.0364, 0.6455, 0.58], ["O", 0.5046, 0.6138, 0.6178], ["Si", 0.8878, 0.6073, 0.3831], ["Si", 0.9924, 0.2801, 0.2708], ["O", 0.4833, 0.4169, 0.1504], ["O", 0.8392, 0.076, 0.1308], ["O", 0.3108, 0.3292, 0.9321], ["Sn", 0.9506, 0.2296, 0.534], ["O", 0.8053, 0.7065, 0.3379], ["O", 0.3376, 0.8727, 0.7542], ["O", 0.1299, 0.219, 0.9342], ["O", 0.6263, 0.2676, 0.5419], ["Si", 0.5203, 0.3149, 0.4708]]}, "structure_after_r2scan": {"lattice_angstrom": [[12.028, 0.223, -0.216], [0.223, 11.748, 0.137], [-0.216, 0.137, 11.812]], "sites_fractional": [["O", 0.4243, 0.2024, 0.0273], ["O", 0.1317, 0.3799, 0.753], ["O", 0.4656, 0.4038, 0.559], ["O", 0.2992, 0.4291, 0.3369], ["Si", 0.1793, 0.4099, 0.3962], ["O", 0.9598, 0.3667, 0.56], ["O", 0.1858, 0.0352, 0.8366], ["Si", 0.1072, 0.9383, 0.3019], ["Si", 0.8092, 0.4546, 0.2299], ["Si", 0.6354, 0.605, 0.5717], ["O", 0.0227, 0.0438, 0.0027], ["Si", 0.0358, 0.7514, 0.8179], ["Si", 0.2714, 0.7104, 0.1434], ["O", 0.6575, 0.9565, 0.2777], ["Si", 0.1613, 0.0281, 0.5339], ["O", 0.8399, 0.4913, 0.3612], ["Si", 0.7925, 0.8444, 0.8609], ["Sn", 0.9711, 0.4475, 0.6953], ["Si", 0.1756, 0.3356, 0.8919], ["Si", 0.7492, 0.6971, 0.2047], ["O", 0.9891, 0.6529, 0.3036], ["O", 0.5529, 0.2123, 0.2086], ["O", 0.7164, 0.3198, 0.7487], ["O", 0.7117, 0.4937, 0.6137], ["Si", 0.1152, 0.6768, 0.3503], ["Si", 0.2152, 0.9193, 0.7694], ["O", 0.4537, 0.5986, 0.3163], ["O", 0.7773, 0.8033, 0.1281], ["O", 0.5544, 0.3648, 0.3645], ["O", 0.4111, 0.0359, 0.1781], ["O", 0.5191, 0.7421, 0.8386], ["Si", 0.4108, 0.5239, 0.5902], ["O", 0.8019, 0.5759, 0.1598], ["O", 0.386, 0.652, 0.1153], ["O", 0.5349, 0.8008, 0.3835], ["O", 0.1684, 0.6557, 0.0706], ["Si", 0.6218, 0.6559, 0.886], ["Si", 0.497, 0.1243, 0.1207], ["O", 0.0878, 0.9755, 0.4313], ["O", 0.4468, 0.08, 0.6405], ["O", 0.7558, 0.8841, 0.7288], ["O", 0.4275, 0.215, 0.4613], ["O", 0.2465, 0.6493, 0.2802], ["O", 0.6987, 0.7137, 0.614], ["O", 0.3338, 0.5845, 0.4883], ["Si", 0.5236, 0.0926, 0.755], ["O", 0.4899, 0.3976, 0.9262], ["O", 0.6514, 0.1095, 0.7218], ["O", 0.0243, 0.187, 0.1691], ["O", 0.8551, 0.4838, 0.7934], ["O", 0.2164, 0.0038, 0.2637], ["O", 0.2848, 0.8467, 0.1325], ["Sn", 0.4482, 0.5268, 0.0247], ["Si", 0.9666, 0.0707, 0.125], ["O", 0.3159, 0.4969, 0.6843], ["O", 0.1714, 0.9381, 0.6396], ["O", 0.0788, 0.6248, 0.8677], ["O", 0.6181, 0.6795, 0.2197], ["O", 0.1185, 0.724, 0.4845], ["O", 0.3044, 0.5614, 0.9244], ["O", 0.5852, 0.608, 0.0049], ["Si", 0.4307, 0.2797, 0.914], ["Si", 0.2906, 0.9844, 0.1545], ["O", 0.1258, 0.8042, 0.2904], ["Si", 0.7069, 0.2148, 0.6594], ["O", 0.0887, 0.1396, 0.5733], ["O", 0.096, 0.5463, 0.6338], ["O", 0.0028, 0.9724, 0.2186], ["O", 0.1445, 0.8251, 0.8333], ["O", 0.7348, 0.723, 0.8855], ["O", 0.1035, 0.3211, 0.3306], ["O", 0.1278, 0.5365, 0.3996], ["O", 0.2014, 0.3723, 0.5327], ["O", 0.6444, 0.5397, 0.8125], ["Si", 0.1774, 0.5746, 0.9592], ["Si", 0.5701, 0.3471, 0.23], ["Si", 0.1384, 0.0862, 0.9531], ["Si", 0.6718, 0.8494, 0.6261], ["O", 0.5898, 0.0513, 0.0585], ["O", 0.5129, 0.9785, 0.833], ["Si", 0.3378, 0.5594, 0.3536], ["Si", 0.5973, 0.9237, 0.3915], ["O", 0.6272, 0.5989, 0.4371], ["Si", 0.5599, 0.6747, 0.3388], ["O", 0.4832, 0.2069, 0.8145], ["Si", 0.725, 0.4566, 0.7465], ["O", 0.9243, 0.6244, 0.5164], ["O", 0.1385, 0.4398, 0.9704], ["O", 0.9185, 0.2144, 0.3604], ["Si", 0.4773, 0.86, 0.775], ["Sn", 0.722, 0.9633, 0.1118], ["O", 0.2355, 0.0563, 0.0471], ["Si", 0.4151, 0.0851, 0.5059], ["O", 0.9267, 0.8084, 0.8676], ["O", 0.7598, 0.9405, 0.946], ["O", 0.8293, 0.1703, 0.6227], ["O", 0.5398, 0.8611, 0.6552], ["O", 0.4945, 0.0077, 0.4303], ["O", 0.6989, 0.3832, 0.2118], ["O", 0.2841, 0.0571, 0.4945], ["Si", 0.2006, 0.445, 0.6458], ["O", 0.9183, 0.3779, 0.1981], ["O", 0.0091, 0.7382, 0.6823], ["O", 0.6839, 0.9142, 0.5048], ["Si", 0.0388, 0.67, 0.5727], ["O", 0.5103, 0.6049, 0.6245], ["Si", 0.8866, 0.6175, 0.3806], ["Si", 0.991, 0.2769, 0.2638], ["O", 0.4803, 0.4252, 0.1587], ["O", 0.8344, 0.0809, 0.1227], ["O", 0.3018, 0.3087, 0.8707], ["Sn", 0.9459, 0.2062, 0.5219], ["O", 0.7931, 0.7121, 0.3381], ["O", 0.3422, 0.8695, 0.7681], ["O", 0.1134, 0.2228, 0.9245], ["O", 0.6313, 0.2543, 0.5487], ["Si", 0.5212, 0.3073, 0.4809]]}, "run_times": ["r²SCAN and HSE06 on the channel in our DFT code, 2 runs (3 to 12 atoms): 10 to 58 s each on 16 vCPUs (AMD EPYC).", "melt, quench and vibrations of the glass with PET-MAD, 6 runs (117 atoms): 1,488 to 1,783 s each on 4 vCPUs (Intel Xeon).", "r²SCAN relaxation of the glass in our DFT code, 6 runs (117 atoms): 205 to 580 s each on 16 vCPUs (AMD EPYC, Intel Xeon).", "levels of the glass in our DFT code, once with HSE06 and twice with dielectric-dependent PBE0, 6 runs (117 atoms): 222 to 464 s each on 16 vCPUs (AMD EPYC).", "melt and quench of the film with PET-MAD, 16 runs (150 atoms): 1,483 to 2,950 s each on 4 vCPUs (AMD EPYC, Intel Xeon).", "relaxation of the sheet on the film with PET-MAD and D3, 16 runs (186 atoms): 388 to 868 s each on 4 vCPUs (AMD EPYC, Intel Xeon).", "r²SCAN+rVV10 relaxation of the stack in our DFT code, 16 runs (186 atoms): 90 to 1,015 s each on 16 vCPUs (AMD EPYC, Intel Xeon)."]}